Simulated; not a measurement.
{"property": "binding energies and charge levels of a defect pair", "host": "germanium", "formula": "Ge", "space_group": "Fd-3m", "defect": "Ga on a site of Ge next to Sb on a site of Ge", "symbol": "Ga_Ge–Sb_Ge", "method": "The defects' values and the gaps are calculated by DFT, and not measured. The main ones are the hybrid HSE06's, with r²SCAN's beside them where those were obtained. The program is the DFT code, a plane-wave PAW code, at 420 eV, with one mean-value k-point in each supercell. In every functional the cell is held at r²SCAN's lattice, and the host's sites and the distances between them are r²SCAN's. At each charge r²SCAN relaxed many starts in the small cell (sites, bonds made or broken, spins and random moves), and the best of those in the main cell. HSE06 then relaxed the best few at the charges that might be stable, with further starts where a carrier might settle on one atom. In the main cell the lowest states' energies add r²SCAN's change from that k-point to a 2×2×2 mesh. Charged cells have Kumagai and Oba's correction (Phys. Rev. B 89, 195205), by our own code, with the static permittivity. Band edges are the perfect crystal's in the same functional, a hybrid's from a coarse mesh plus r²SCAN's change to a fine one, and they aren't shifted to the measured gap. As a check of the size, r²SCAN's lowest structures were relaxed again in the large cell. There is no spin–orbit coupling, dispersion term or vibrational energy. Each run's spin is collinear and fixed. Open shells with no net spin were tried only on dangling bonds in a covalent crystal, or where some moments had turned over by themselves. Holes on separate anions were mostly tried only with parallel spins, so their net spin is undecided.", "known_error": "Against 60 measured levels of pairs, most of them in Si and none a deep one in an oxide, this method's HSE06 missed by 0.09 eV on average and by at most 0.42, so close levels or spins may be in the wrong order, and 14 of the 60 came out metastable or at or beyond a band's edge. Against 18 measured binding energies HSE06 missed by 0.21 eV on average and by at most 0.74, nearly always binding too strongly. Other functionals' values weren't checked against measurements. Levels in wide-gap oxides and nitrides are probably less sure, since they move with the share of exact exchange. The large cell moved about 95% of r²SCAN's levels and bindings by 0.09 eV or less, though it tends to move a layered host's further. Searching 61 defects again, with three times the random moves, found a lower state in HSE06 for 5 of them, by 0.2 to 0.5 eV, and at 7 of 183 stable charges.", "definitions": "The two parts are nearest neighbours of their kinds of site, and an interstitial lies beside its partner or on an atom beside it. A binding energy is the separate parts' energy less the pair's, so it's positive where they attract. At a fixed charge the parts share it in the cheapest way that their counted states allow, which may leave a hole (h⁺) or an electron (e⁻) to the crystal. At a given Fermi level each has its own stable charge, and electrons come and go at that level. A neutral defect is the lowest of its neutral state and its charged ones with their carriers given to the crystal, at the band's edge or self-trapped. Each charge has the lowest sites, shape and spin that were found for it, so a level may join states on unlike sites. Levels are thermodynamic. Stable charges, structures and unlabelled values are HSE06's. A level at or just beyond an edge is of a localised state, and may lie inside the real gap, above all where HSE06's is too narrow. Another functional's values are for the same charges, from its own valence band, and may lie outside its own gap. They're left out where no such state was obtained in it, or its lowest isn't counted. A state isn't counted if a carrier has over 30% of its weight spread on the far half of the atoms, so shallow, hydrogen-like levels are missing, and such a donor or acceptor shows as charged across the gap. Nor is one in which the host breaks down at an extreme charge, by joining its anions with more holes than the parts bring or by further atoms leaving their sites, though most that have a milder charge's shape do count, as do most pairs with v_O at +2. Such states weren't searched in full. A state's energy is its cell's less the perfect cell's, with its electrons exchanged at the valence band's top and no reservoir for its atoms. Its nearest atoms are in Å from its middle. An atom's moment is the spin in its share of the cell, which can be a neighbour's dangling bond's. A small v is a vacancy.", "notes_with_values_in_HSE06_unless_they_name_another_method": [], "band_gap_eV": {"HSE06": 0.75, "r2SCAN": 0.35}, "binding_energies": {"at_fixed_charge": [{"reaction": "Ga_Ge(-1) + Sb_Ge(+1) → Ga_Ge–Sb_Ge(0)", "binding_eV": {"HSE06": 0.43, "r2SCAN": 0.42, "r2SCAN_in_the_large_cell": 0.41}}], "by_fermi_level_in_HSE06": [{"fermi_level": "the valence band's top", "reaction": "Ga_Ge(-1) + Sb_Ge(+1) → Ga_Ge–Sb_Ge(0)", "binding_eV": {"HSE06": 0.43}}, {"fermi_level": "mid-gap", "reaction": "Ga_Ge(-1) + Sb_Ge(+1) → Ga_Ge–Sb_Ge(0)", "binding_eV": {"HSE06": 0.43}}, {"fermi_level": "the conduction band's bottom", "reaction": "Ga_Ge(-1) + Sb_Ge(+1) → Ga_Ge–Sb_Ge(0)", "binding_eV": {"HSE06": 0.43}}], "between_neutral_defects_in_HSE06": {"binding_eV": {"HSE06": 1.18}, "with_their_carriers_in_the_crystal": ["Ga_Ge(-1)", "Sb_Ge(+1)"]}, "further_apart_in_r2SCAN": {"charge": 0, "about": "Some pairings beyond nearest neighbours, on the nearest pair's kinds of site, each relaxed once at its spin, with no search. A negative energy means that it's bound more strongly.", "pairings": [{"sites_apart_Å": 4.01, "energy_above_the_nearest_pair_eV": {"r2SCAN": 0.18}}, {"sites_apart_Å": 4.71, "energy_above_the_nearest_pair_eV": {"r2SCAN": 0.22}}, {"sites_apart_Å": 5.68, "energy_above_the_nearest_pair_eV": {"r2SCAN": 0.25}}]}}, "stable_charges_in_HSE06": [0], "charge_transition_levels": [], "parts_alone": {"Ga_Ge": {"stable_charges_in_HSE06": [-1], "charge_transition_levels": []}, "Sb_Ge": {"stable_charges_in_HSE06": [1], "charge_transition_levels": []}}, "states": [{"method": "HSE06, with r²SCAN's change to the finer mesh in its energy", "charge": 0, "stable_for_fermi_levels_eV": [0.0, 0.75], "net_spin_μB": 0, "structure": "One Sb lies on a 4-fold site of Ge, with 3 Ge at 2.61 to 2.62 Å and 1 Ga at 2.63 Å. One Ga lies on a 4-fold site of Ge, with 3 Ge at 2.42 Å and 1 Sb at 2.63 Å. Those two atoms are 2.63 Å apart.", "energy_eV": {"HSE06": -1680.341}, "of_which_Kumagai_Oba_correction_eV": 0, "nearest_atoms": ["Sb 0.76 -0.76 0.76", "Ga -0.76 0.76 -0.76", "Ge -2.08 -0.77 -2.09", "Ge -2.08 2.09 0.77", "Ge 0.78 2.08 -2.08", "Ge 2.28 0.73 2.28", "Ge 2.28 -2.28 -0.73", "Ge -0.73 -2.28 2.28"]}], "search": {"charges_tried": [-2, -1, 0, 1, 2], "r2SCAN_relaxations_in_the_small_cell": 171, "r2SCAN_relaxations_in_the_main_cell": 5, "HSE06_relaxations": 1}, "host_crystal": {"lattice": "relaxed in r²SCAN", "primitive_cell_Å": ["0.0000 2.8377 -2.8377", "-2.8373 -2.8377 0.0000", "0.0000 2.8377 2.8377"], "atoms_Å": ["Ge -2.1280 0.7094 -2.1283", "Ge -0.7093 2.1283 2.1283"], "static_permittivity_in_r2SCAN_xx_yy_zz": [17.6, 17.6, 17.6], "supercells": {"small": {"atoms": 64, "nearest_image_Å": 11.3}, "main": {"atoms": 216, "nearest_image_Å": 17.0, "matrix": [[3, 6, 3], [3, 0, 3], [3, 0, -3]], "k_point": [0.23, -0.23, -0.25]}, "large": {"atoms": 440, "nearest_image_Å": 23.7}}}, "run_times": ["search of many r²SCAN relaxations, four at a time, in the small cell, 9 runs (64 atoms): 505 to 1,850 s each on 16 vCPUs (AMD EPYC).", "r²SCAN relaxation, in the main cell: 79 s on 32 vCPUs (AMD EPYC).", "r²SCAN relaxation, in the main cell, 8 runs: 6 to 10 s each on one H100.", "HSE06 band edges, in the primitive cell (2 atoms): 10 s on 32 vCPUs (AMD EPYC).", "r²SCAN band edges, in the primitive cell, 2 runs (2 atoms): 6 to 20 s each on 32 vCPUs (AMD EPYC).", "HSE06 relaxation, in the main cell, 2 runs: 16 to 19 s each on one H100.", "r²SCAN single point, in the main cell on 2×2×2 k-points: 239 s on 32 vCPUs (AMD EPYC).", "r²SCAN single point, in the main cell on 2×2×2 k-points, 5 runs: 12 s each on one H100.", "r²SCAN single point, in the main cell: 5 s on one H100.", "r²SCAN relaxation, in the large cell, 2 runs: 14 to 17 s each on one H100."]}